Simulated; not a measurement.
{"formula": "Zr2Rh", "space_group": "Pnma", "property": "plasma frequency and Fermi velocity", "method": {"name": "r²SCAN", "program": "The DFT code and BoltzTraP2 26.3.1", "known_error": "In our tests on 28 metals, its plasma frequencies missed the measured ones by 13% in the median and were mostly too high, most of all in the magnets Fe and FeSn, at 1.7 and 2.6 times the measured."}, "notes": ["BoltzTraP2 interpolated the bands from 990 irreducible k-points. The sums over the Fermi surface are at 300 K, without spin–orbit coupling. The plasma frequency is Drude's, unscreened. All electrons are taken to have one mean free path λ, which isn't calculated. Correlations that make electrons heavier are left out."], "structure": {"cell": {"a": 6.538, "b": 4.568, "c": 8.145}, "sites": [["Zr", "4c", 0.0087, 0.25, 0.1752], ["Zr", "4c", 0.1524, 0.25, 0.588], ["Rh", "4c", 0.2461, 0.25, 0.9162]], "relaxed_in": "r²SCAN", "starting_structure": "a calculated one from the Alexandria database"}, "values": {"plasma_frequency_eV": 3.18, "rms_fermi_velocity_1e5_m_per_s": 3.2, "resistivity_times_mean_free_path_1e-16_ohm_m2": 17.0, "lowest_plasma_frequency_eV": 2.47, "highest_plasma_frequency_eV": 3.71, "resistivity_times_mean_free_path_along_best_axis_1e-16_ohm_m2": 13.2, "resistivity_times_mean_free_path_along_worst_axis_1e-16_ohm_m2": 30.2}, "ground_state": {"method": "r²SCAN", "program": "dft", "energy_above_hull_meV_per_atom": 0, "magnetic_order": "none"}, "notes_on_the_results": {"notes": ["The plasma frequency is 3.71 eV along a, 3.22 along b and 2.47 along c, with a root mean square of 3.18. On their own k-mesh, these sums have 0.77 states per eV and atom at the Fermi level.", "The resistivity times λ is 13.2 × 10⁻¹⁶ Ω m² along a, 14.9 along b and 30.2 along c, with a harmonic mean of 17.0."]}, "run_times": {"this_property": ["r²SCAN single point with band energies, 7 runs (12 atoms, 200 k-points): from 8 s (bands at 60 k-points) to 88 s (bands at 990 k-points) on 16 vCPUs (Intel Xeon), summing to 4.5 min.", "BoltzTraP2, band interpolation and Boltzmann transport, 4 runs (12 atoms): from 3 s (12 bands, 60 irreducible k-points) to 6 s (10 bands, 990 irreducible k-points) on 4 vCPUs (Intel Xeon), summing to 18 s.", "Together these used 73 vCPU-minutes."]}}